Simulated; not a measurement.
{"formula": "MgSbAsO6", "space_group": "P-31c", "property": "electronic permittivity and Born charges", "method": {"name": "HSE06 perturbation theory, with the ions held, on the structure from r²SCAN", "program": "dft", "known_error": "In our tests of HSE06 on 19 crystals without moments, the electronic permittivity was typically 2% from the measured one, and at worst 35% too low."}, "notes": ["The indices and the reflectance, at normal incidence, hold well below the gap and above the vibrations, and the polarisability is by Clausius and Mossotti's relation. A single permittivity is a mean over directions, and the single index and the reflectance follow from the mean electronic permittivity. The principal indices are listed lowest first, and the birefringence is their spread.", "Tensors have x along a and y in the plane of a and b, and a Born tensor is that of the atom at its site's listed position, with a row for each direction of the field.", "The structure's stability wasn't tested in HSE06.", "The values leave out spin–orbit coupling.", "The remaining notes are on the crystal's structure and ground state.", "The gap in r²SCAN is typically 20 to 30% too narrow, by our tests."], "values": {"electronic_permittivity": 3.41, "refractive_index": 1.85, "principal_refractive_indices": [1.714, 1.911, 1.911], "birefringence": 0.197, "reflectance_below_the_gap": 0.089, "electronic_polarisability_Å3_per_formula_unit": 10.3, "electronic_permittivity_tensor": [[3.65, 0, 0], [0, 3.65, 0], [0, 0, 2.94]], "born_charges_e": [{"site": "Mg", "mean": 2.44, "tensor": [[2.31, 0, 0], [0, 2.31, 0], [0, 0, 2.7]]}, {"site": "Sb", "mean": 4.43, "tensor": [[5.07, 0, 0], [0, 5.07, 0], [0, 0, 3.13]]}, {"site": "As", "mean": 4.33, "tensor": [[4.98, 0, 0], [0, 4.98, 0], [0, 0, 3.04]]}, {"site": "O", "mean": -1.87, "tensor": [[-2.21, -0.4, 0.04], [-0.34, -1.91, -0.31], [0.15, -0.38, -1.48]]}]}, "structure": {"cell": {"a": 4.981, "c": 9.041}, "sites": [["Mg", "2b", 0, 0, 0], ["Sb", "2c", "1/3", "2/3", 0.25], ["As", "2d", "2/3", "1/3", 0.25], ["O", "12i", 0.0216, 0.3677, 0.6354]], "relaxed_in": "r²SCAN", "starting_structure": "a calculated one from the Alexandria database"}, "ground_state": {"method": "r²SCAN", "program": "dft", "energy_above_hull_meV_per_atom": 51, "magnetic_order": "none"}, "run_times": {"this_property": ["HSE06 single point (18 atoms, 18 k-points): 6 s on 16 vCPUs (AMD EPYC).", "HSE06 DFPT permittivity and Born charges with their ground state (18 atoms, 18 k-points, further k-points of its own for the field's response): 1.7 min on 16 vCPUs (Intel Xeon).", "Together these used 29 vCPU-minutes."]}}